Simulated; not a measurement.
{"formula": "CuScO2", "space_group": "P6_3/mmc", "property": "dielectric response", "method": {"name": "r²SCAN perturbation theory, at 0 K", "program": "dft", "known_error": "In our tests against measurements, in r²SCAN, electronic permittivities over 5, in transition metals' compounds, were typically 16% too high (12 crystals), and static ones under 20 in those compounds were 13% off (10, mostly measured at room temperature)."}, "notes": ["Our six compounds of Cu had electronic permittivities 15 to 38% too high.", "The indices and the reflectance, at normal incidence, hold well below the gap and above the vibrations, and the polarisability is by Clausius and Mossotti's relation. A single permittivity is a mean over directions, and the single index and the reflectance follow from the mean electronic permittivity. The principal indices are listed lowest first, and the birefringence is their spread.", "Tensors have x along a and y in the plane of a and b, and a Born tensor is that of the atom at its site's listed position, with a row for each direction of the field.", "The listed frequencies are harmonic, at Γ and transverse, with each degenerate set given once. Stability away from Γ wasn't calculated.", "The remaining notes are on the crystal's structure and ground state.", "r²SCAN binds monovalent Cu in oxides too weakly against divalent Cu and the metal, by about 0.1 eV for each Cu atom in our test against measurement. So it makes Cu₂O unstable against CuO and Cu, though the real one is stable.", "r²SCAN puts Cu's and Ag's filled d levels too high, so such a compound's gap is typically 0.8 to 1.5 eV too narrow, and can close."], "values": {"static_permittivity": 12.5, "electronic_permittivity": 5.5, "ionic_permittivity": 6.99, "refractive_index": 2.35, "principal_refractive_indices": [2.219, 2.407, 2.407], "birefringence": 0.189, "reflectance_below_the_gap": 0.162, "electronic_polarisability_Å3_per_formula_unit": 7.28, "static_permittivity_tensor": [[14.7, 0, 0], [0, 14.7, 0], [0, 0, 8.04]], "electronic_permittivity_tensor": [[5.79, 0, 0], [0, 5.79, 0], [0, 0, 4.92]], "born_charges_e": [{"site": "Cu", "mean": 0.65, "tensor": [[0.32, 0, 0], [0, 0.32, 0], [0, 0, 1.31]]}, {"site": "Sc", "mean": 3.97, "tensor": [[4.31, 0, 0], [0, 4.31, 0], [0, 0, 3.28]]}, {"site": "O", "mean": -2.31, "tensor": [[-2.31, 0, 0], [0, -2.31, 0], [0, 0, -2.29]]}], "infrared_active_frequencies_cm-1": [139, 344, 355, 629], "permittivity_that_each_adds": [0.46, 0.41, 5.49, 0.63], "other_optical_frequencies_cm-1": [52, 107, 235, 269, 335, 391, 409, 701, 710, 745], "highest_polar_longitudinal_frequency_cm-1": 747}, "structure": {"cell": {"a": 3.216, "c": 11.351}, "sites": [["Cu", "2c", "1/3", "2/3", 0.25], ["Sc", "2a", 0, 0, 0], ["O", "4f", "1/3", "2/3", 0.0895]], "relaxed_in": "r²SCAN", "starting_structure": "a measured one from the Crystallography Open Database"}, "ground_state": {"method": "r²SCAN", "program": "dft", "energy_above_hull_meV_per_atom": 12, "magnetic_order": "none"}, "notes_on_the_results": {"notes": ["Of the 6.99 that the ions add to the mean permittivity, 5.49 comes from the vibration at 355 cm⁻¹ (kinetic energy 68% O and 31% Sc) and 0.63 from that at 629 cm⁻¹ (76% O and 20% Cu). The lowest vibration that adds 0.1 or more is at 139 cm⁻¹ (53% Cu and 38% Sc), and adds 0.46. The polar vibrations' mean frequency, weighted by what each adds and taken over inverse squares, is 310 cm⁻¹.", "The lowest optical vibration's kinetic energy is 61% Sc and 39% O, and the highest one's 86% O and 14% Cu.", "The structure's symmetry forbids piezoelectricity."]}, "run_times": {"this_property": ["r²SCAN DFPT Γ-point phonons, permittivity and Born charges with their ground state (8 atoms, 243 k-points, 400-point k-mesh for the field's response in a reduced basis): 2.1 min on 16 vCPUs (AMD EPYC)."]}}